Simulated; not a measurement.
{"formula": "AgNO3", "space_group": "R3c", "property": "point defect", "of": {"defect": "S on O's site"}, "method": {"name": "r²SCAN supercell at one k-point, searched from several starting structures in PBEsol, corrected for its size, and set against HSE06's band edges", "program": "VASP 6.6.1, with our DFT code for the band edges and the permittivity, and pydefect 0.10.1 for the correction"}, "notes": ["Charges from +2 to −2 were calculated, in a supercell of 60 atoms whose images lie 9.6 Å apart. There, at one mean-value k-point, away from Γ, VASP relaxed 15 defect structures with PBEsol, and then, with r²SCAN, the best at each charge that the defect held. A relaxation stops, often at its first step in the second functional, once it is predicted to gain under 4 meV more in the first or 8 meV in the second, and that gain is counted. One that runs out of steps may have up to 50 meV left. The size correction (after Kumagai and Oba) uses a static permittivity of 7.4 to 7.5 by axis.", "An electron that might trap itself beside it wasn't sought. Only the nearest neighbours are listed, so longer bonds may be left out.", "The remaining notes are on the crystal's structure and ground state.", "r²SCAN puts Cu's and Ag's filled d levels too high, so such a compound's gap is typically 0.8 to 1.5 eV too narrow, and can close."], "caution": "Some of these results are doubtful; see the notes after them.", "structure": {"cell": {"a": 5.155, "c": 16.388}, "sites": [["Ag", "6a", 0, 0, 0], ["N", "6a", 0, 0, 0.2246], ["O", "18b", 0.1263, 0.3981, 0.3907]], "relaxed_in": "r²SCAN", "starting_structure": "a calculated one from the Materials Project"}, "values": {"stable_charges": null, "transition_levels": null, "formation_energy_with_fermi_level_at_valence_band_top_eV": null, "formation_energy_with_fermi_level_in_mid_gap_eV": null}, "ground_state": {"method": "r²SCAN", "program": "our DFT code", "energy_above_hull_meV_per_atom": 0, "magnetic_order": "none"}, "notes_on_the_results": {"notes": ["The band edges are HSE06's, by our DFT code, 3.6 eV apart. Aligned by the mean electrostatic potential, HSE06's valence-band top lies 0.92 eV below r²SCAN's, and its conduction-band bottom 0.50 eV above r²SCAN's, whose gap is 2.16 eV with the supercell's settings. Unless it is said below, a deep level stays put while those edges move, so its depth changes by that edge's shift.", "The defect's levels aren't settled, since at a charge of −2 the whole cell rearranged. Started from the same rearrangement, the perfect supercell gains nothing that matters in PBEsol, so the rearrangement is the defect's own, and reaches too far for this cell.", "The study goes on without counting those runs of the defect, so none of the numbers below is settled. As the Fermi level rises through the gap, the defect's charge goes from +1 to 0, then −1. (+1/0) lies 0.93 eV above the valence-band top and 2.65 eV below the conduction-band bottom. (0/−1) lies 3.05 eV above the valence-band top and 0.54 eV below the conduction-band bottom.", "At a charge of 0, it has 1 N at 1.70 Å and 2 Ag at 2.41 to 2.55 Å, where O had 1 N at 1.26 Å and 2 Ag at 2.41 to 2.55 Å, and lies 0.3 Å off the site. At a charge of −1, with one unpaired electron and 62% of the atoms' spin on one N and one O, it has 1 N at 1.73 Å and 2 Ag at 2.40 to 2.45 Å, where O had 1 N at 1.26 Å and 2 Ag at 2.41 to 2.55 Å, and lies 0.3 Å off the site. At a charge of +1, with one unpaired electron and 50% of the atoms' spin on two Ag and one S, it has 1 N at 1.70 Å and 2 Ag at 2.39 to 2.47 Å, where O had 1 N at 1.26 Å and 2 Ag at 2.41 to 2.55 Å, and lies 0.4 Å off the site.", "Formation energy, not settled: 7.44 eV with the Fermi level in mid-gap (6.51 eV at the valence-band top and 6.91 eV at the conduction-band bottom), with chemical potentials, counted from the elements at 0 K, of −6.20 eV for S and −0.07 eV for O, in equilibrium with N₂ gas at 1000 K and 1 bar, solid AgO from the Materials Project and solid Ag₃SO₄ from our own calculations. By these energies the crystal can't form from N₂ and O₂ at 1000 K and 1 bar (−1.03 eV for N and −1.10 eV for O), so the growth that needs the least of those gases is taken, whether or not it is the best.", "At a charge of +1 the defect can capture an electron from the conduction-band bottom, which frees 2.65 eV. Its luminescence isn't settled, since its levels aren't, so these numbers are only for information. The atoms then move, by 5.3 amu^½ Å in mass-weighted distance, and give 0.53 eV to phonons, so the emission peaks at 2.12 eV. Of that relaxation, 0.28 eV is the correction for the cell's size, mostly for the ions' polarisation beyond it. The motion and its forces are only those within the cell. By the forces that set off that motion, the phonons' mean energy is 53 meV, and so the Huang–Rhys factor is 10. That makes the band 0.39 eV wide at half its height in the cold, and 0.45 eV at 300 K. The two states' parabolas cross 2.1 eV up, which is the classical barrier to capture without light. Any error in HSE06's gap passes into these energies.", "At a charge of −2 at least one starting structure didn't settle, or rearranged the whole cell, and is left out.", "These further numbers aren't settled. Another state at a charge of −2 isn't counted, since the whole cell rearranged. If it is counted, then by r²SCAN's own states, at +2, +1, 0, −1 and −2, (−1/−2) lies 0.45 eV below the conduction-band bottom.", "Another form of this crystal is 4 meV per atom lower, so this one may be unstable to a distortion that this supercell can't hold."], "on_the_method": {"known_error": "This sort of defect wasn't checked systematically, but donors' levels deeper than 0.1 eV were 0.4 eV from measured ones on average, and anion vacancies' 0.6 eV; formation energies were 0.5 eV off for Schottky and Frenkel pairs, nearly all in halides, and a like calculation of neutral oxygen vacancies was 0.8 eV off."}}, "run_times": {"this_property": ["Our DFT code, r²SCAN single point (10 atoms, 108 k-points): 4 s on 4 vCPUs (AMD EPYC).", "Our DFT code, HSE06 single point with band energies (10 atoms, 108 k-points, bands at 1 k-point): 16 s on 16 vCPUs (AMD EPYC).", "Our DFT code, r²SCAN single point with band energies (10 atoms, 196 k-points, bands at 4 k-points): 11 s on 4 vCPUs (Intel Xeon).", "Our DFT code, r²SCAN DFPT Γ-point phonons, permittivity and Born charges with their ground state (10 atoms, 128 k-points, further k-points of its own for the field's response): 27 s on 4 vCPUs (AMD EPYC 9R45).", "pydefect, finite-size charge corrections, 23 runs: 2 to 3 s each on 4 vCPUs, summing to 57 s.", "Its runs, timed or not, include those on the perfect crystal, and any on an element, but not those behind its hull of competing phases."]}}